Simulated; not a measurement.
{"formula": "Ba2Zr6O13", "space_group": "C2/m", "property": "relaxed structure and formation energy", "method": {"name": "r²SCAN", "program": "dft", "known_error": "On oxides and halides in our tests, it missed measured formation enthalpies by 0.07 eV per atom and volumes by 1% on average. Its competing phases and elements may have used any of our builds. Put on one zero, their energies agreed within 0.13 meV per atom in nine of ten, but about one magnetic run in fifty ended in another state."}, "notes": ["A learned potential took the relaxation's first steps, and DFT finished it. No distortion of lower symmetry was looked for, except any that an order of spins or orbitals brings, so the crystal may be unstable against one.", "The hull is built from a list of measured and predicted phases of these elements, in the same method. Most of those were relaxed by a learned potential and then loosely by DFT, which in a few left the potential's cell as it was.", "In our tests the cohesive energies of 22 transition metals missed by 0.4 eV per atom on average, and a compound carries its elements' errors in proportion.", "The states at the Fermi level are averaged over about 0.1 eV.", "A label such as Zr1 counts that element's sites, in the structure's order.", "The formation energy is relative to bcc Ba, ω-Zr (lower in r²SCAN than its usual form) and O₂ molecules.", "Our list of phases has no other structure of this formula, so none was compared."], "structure": {"cell": {"a": 15.764, "b": 4.173, "c": 9.804, "beta": 96.97}, "sites": [["Ba", "4i", 0.4516, 0, 0.2163], ["Zr", "4i", 0.1207, 0, 0.1038], ["Zr", "4i", 0.1647, 0, 0.447], ["Zr", "4i", 0.2468, 0, 0.777], ["O", "2a", 0, 0, 0], ["O", "4i", 0.066, 0, 0.3022], ["O", "4i", 0.1286, 0, 0.6307], ["O", "4i", 0.169, 0, 0.9194], ["O", "4i", 0.2394, 0, 0.2571], ["O", "4i", 0.2999, 0, 0.5672], ["O", "4i", 0.3804, 0, 0.8783]], "relaxed_in": "r²SCAN", "before_relaxation": {"source": "a guess, made by putting other elements into another crystal's structure, and relaxing or resizing it with learned potentials", "space_group": "C2/m", "cell": {"a": 15.967, "b": 4.139, "c": 9.856, "beta": 97.88}, "sites": [["Ba", "4i", 0.4552, 0, 0.2239], ["Zr", "4i", 0.1206, 0, 0.0972], ["Zr", "4i", 0.1653, 0, 0.4399], ["Zr", "4i", 0.2402, 0, 0.7712], ["O", "2a", 0, 0, 0], ["O", "4i", 0.0662, 0, 0.2955], ["O", "4i", 0.1284, 0, 0.6235], ["O", "4i", 0.1633, 0, 0.9105], ["O", "4i", 0.2387, 0, 0.2546], ["O", "4i", 0.2982, 0, 0.5691], ["O", "4i", 0.3684, 0, 0.8787]]}}, "values": {"formation_energy_eV_per_atom": -3.465, "energy_above_hull_meV_per_atom": 128, "cohesive_energy_eV_per_atom": 7.04, "band_gap_eV": 0.0, "states_at_fermi_level_per_eV_per_atom": 0.08, "unenhanced_sommerfeld_coefficient_mJ_per_K2_per_mol_of_atoms": 0.18, "density_g_per_cm3": 5.34, "volume_Å3_per_atom": 15.24, "magnetic_order": "none", "dimensions_of_bonding": 3, "is_polar": false, "nearest_neighbours_Å": {"Zr–O": 1.95, "Ba–O": 2.82}, "neighbours": {"Ba": "11 O at 2.82 to 3.42 Å", "Zr1 and Zr2": "6 O at 1.95 to 2.32 Å [ZrO₆ octahedron, uneven bonds, angles 78 to 112°]", "Zr3": "6 O at 1.97 to 2.31 Å [ZrO₆ octahedron, uneven bonds, angles 78 to 109°]", "O1": "2 Zr at 2.05 Å (180° apart) and 4 Ba at 3.13 Å", "O2 and O3": "2 Zr (1 at 1.95 to 1.98 and 1 at 2.21 to 2.22 Å) (106° apart) and 2 Ba at 2.82 to 2.94 Å", "O4": "2 Zr at 1.97 and 2.05 Å (163° apart) and 2 Ba at 3.02 Å", "O5": "4 Zr (2 at 2.13, 1 at 2.25 and 1 at 2.32 Å) and 1 Ba at 3.42 Å", "O6": "4 Zr (2 at 2.17 and 2 at 2.31 Å)", "O7": "3 Zr (2 at 2.09 and 1 at 2.22 Å) and 2 Ba at 2.91 and 3.37 Å"}, "shortest_distances_of_other_pairs_Å": {"Zr–Zr": 3.08, "Ba–Zr": 3.66}, "lowest_mixture_of_other_formulas": [{"formula": "BaZrO3", "space_group": "Pm-3m", "share_of_atoms": 0.476, "formation_energy_eV_per_atom": -3.596, "structure_is_from": "the Materials Project"}, {"formula": "ZrO2", "space_group": "P2_1/c", "share_of_atoms": 0.429, "formation_energy_eV_per_atom": -3.742, "structure_is_from": "the Materials Project"}, {"formula": "ZrO", "space_group": "P-62m", "share_of_atoms": 0.095, "formation_energy_eV_per_atom": -2.905, "structure_is_by_analogy": true}], "energy_above_that_mixture_meV_per_atom": 128}, "notes_on_the_results": {"notes": ["Through its 11 O, Ba shares faces with 3 Ba and 6 Zr, and corners with 2 Ba and 8 Zr. Through its 6 O, Zr1 shares faces with 4 Ba, edges with 3 Zr, and corners with 1 Ba and 4 Zr (Zr–O–Zr 163 to 180°). Through its 6 O, Zr2 shares edges with 6 Zr, and corners with 5 Ba and 2 Zr (Zr–O–Zr 148°). Through its 6 O, Zr3 shares faces with 2 Ba, edges with 5 Zr, and corners with 2 Ba and 3 Zr (Zr–O–Zr 157 to 163°).", "No lower state came from starting with parallel or opposed spins. The first, coarse run had moments, which died in the relaxation.", "Its Fermi level lies about 1.2 eV above a gap of about 3.5 eV, with 2 electrons between them for every 21 atoms."]}, "run_times": {"relaxation_and_ground_state": ["The learned potential PET-MAD, first guess at the structure, which DFT may not use (21 atoms): 14 s on 4 vCPUs (AMD EPYC).", "r²SCAN single point, 2 runs (21 atoms): 9 s (60 k-points, light settings) and 19 s (36 k-points, spin-polarised) on 4 vCPUs (AMD EPYC).", "r²SCAN single point, 11 runs: from 7 s (21 atoms, 60 k-points, spin-polarised, light settings) to 41 s (42 atoms, 30 k-points, spin-polarised, light settings) on 16 vCPUs, summing to 2.3 min.", "r²SCAN relaxation, 2 runs (21 atoms, 120 k-points, spin-polarised, 10 steps): 46 to 48 s each on 16 vCPUs (AMD EPYC).", "r²SCAN single point with band energies (21 atoms, 144 k-points, bands at 229 k-points): 23 s on 16 vCPUs (AMD EPYC).", "Together these used 71 vCPU-minutes."]}}